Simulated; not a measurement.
{"series": "on several surfaces: first SiI₄ binds at X–H and loses I as HI; and in this step H₂O replaces the grafted group's I with OH, releasing HI", "what_changes": "the surface", "about": "These values are gathered from the members' own records, and the series may have further members that aren't given here. A pair of members is compared in the methods that have both. The methods disagree on it if two put it in opposite orders, each by more than any stated margin, and it's otherwise too close to tell if one is within that margin. Signs are counted likewise. A percentage is null where the mean size is within the margin. Agreement between methods doesn't show that they're right.", "quantities": [{"quantity": "the barrier from the lowest earlier minimum on the surface to the saddle, in eV", "methods_and_checks": ["Plane-wave PAW DFT on slabs in VASP 6.6.1, with no zero-point terms. A learned potential proposed the structures, r²SCAN+rVV10 converged them, and any other method is a single point on those. This sort of step missed our check against measurements. Against 4 measured apparent activation energies, of silanes with silica's OH and of water with Al–CH₃, with zero-point terms added, r²SCAN+rVV10 was off by 0.27 eV on average (31% of their mean size), and too low in 2. On the same structures the error was 0.26 eV (30%) in HSE06-D3(BJ), 0.28 eV (33%) in rev-vdW-DF2, 0.48 eV (56%) in RPBE. Of 5 differences over 0.3 eV between those cases, r²SCAN+rVV10 had the right sign in 3, and was off by 0.45 eV (55%) on average. One reference was measured in supercritical CO₂, and one is our slope through two measured rates. No barrier of a metal precursor, or on a nitride, was checked. As a rough test of energies, one molecule's ligand exchanges in r²SCAN+rVV10 released this share of a whole cycle's measured heat, which includes the film's condensation: 72% for Al₂O₃. These checks, and any counts of repeated searches, are from calculations in our DFT code, another code. On our DFT code's structures for 81 cases, VASP's barriers and energies differed from that code's by a mean 0.016 eV in r²SCAN+rVV10 (1.4% of their mean size), by 0.009 eV or less in HSE06-D3(BJ) and RPBE (under 1%), and by 0.031 eV in rev-vdW-DF2 (3%). In the 38 quickest of 64 cases that were repeated whole, r²SCAN+rVV10's values differed by a median 0.013 eV (1%). But three of those searches ended with another path or site, and had values up to fourfold, or 1.5 eV, apart. RPBE has no dispersion term, so can put a state that dispersion binds, as it does a large adsorbed molecule, far too high. The methods' agreement is therefore also counted without it. A value “on a cluster” is a hybrid's on the slab, corrected to the named method on a cluster that is cut from it, and so isn't independent of that hybrid's."], "members": [{"member": "amorphous SiO₂ with 4.1 OH per nm²", "note": "Its own record lists a doubt. It lies at whichever site of one amorphous patch its own search chose, so a difference from another member can be that of their sites. Its saddle is very loose, or another motion's.", "r²SCAN+rVV10": 0.68, "CCSD(T) on a cluster": 0.87, "HSE06-D3(BJ)": 0.79, "rev-vdW-DF2": 0.72, "RPBE": 1.07, "ωB97M-V on a cluster": 0.78}, {"member": "α-cristobalite SiO₂(101) with 4.9 single silanols per nm²", "r²SCAN+rVV10": 0.82, "CCSD(T) on a cluster": 1.05, "HSE06-D3(BJ)": 0.91, "rev-vdW-DF2": 0.86, "RPBE": 1.09, "ωB97M-V on a cluster": 0.93}], "agreement": {"margin": 0.03, "all methods but CCSD(T) on a cluster and RPBE and ωB97M-V on a cluster": {"on_each_member's_sign": {"agree": 2, "disagree": 0}, "on_each_pair's_order": {"agree": 1, "disagree": 0}}, "all methods": {"on_each_member's_sign": {"agree": 2, "disagree": 0}, "on_each_pair's_order": {"agree": 0, "disagree": 0, "too_close_to_tell": 1}}, "HSE06-D3(BJ) against r²SCAN+rVV10": {"on_each_member's_sign": {"agree": 2, "disagree": 0}, "on_each_pair's_order": {"agree": 1, "disagree": 0}, "mean_difference": 0.1, "mean_absolute_difference_as_percent_of_the_mean_size": 13.3, "mean_absolute_difference_in_changes_between_members_as_percent_of_their_mean_size": 14.3}, "rev-vdW-DF2 against r²SCAN+rVV10": {"on_each_member's_sign": {"agree": 2, "disagree": 0}, "on_each_pair's_order": {"agree": 1, "disagree": 0}, "mean_difference": 0.04, "mean_absolute_difference_as_percent_of_the_mean_size": 5.3, "mean_absolute_difference_in_changes_between_members_as_percent_of_their_mean_size": 0.0}, "CCSD(T) on a cluster against r²SCAN+rVV10": {"on_each_member's_sign": {"agree": 2, "disagree": 0}, "on_each_pair's_order": {"agree": 1, "disagree": 0}, "mean_difference": 0.21, "mean_absolute_difference_as_percent_of_the_mean_size": 28.0, "mean_absolute_difference_in_changes_between_members_as_percent_of_their_mean_size": 28.6}, "RPBE against r²SCAN+rVV10": {"on_each_member's_sign": {"agree": 2, "disagree": 0}, "on_each_pair's_order": {"agree": 0, "disagree": 0, "too_close_to_tell": 1}, "mean_difference": 0.33, "mean_absolute_difference_as_percent_of_the_mean_size": 44.0, "mean_absolute_difference_in_changes_between_members_as_percent_of_their_mean_size": 85.7}, "ωB97M-V on a cluster against r²SCAN+rVV10": {"on_each_member's_sign": {"agree": 2, "disagree": 0}, "on_each_pair's_order": {"agree": 1, "disagree": 0}, "mean_difference": 0.105, "mean_absolute_difference_as_percent_of_the_mean_size": 14.0, "mean_absolute_difference_in_changes_between_members_as_percent_of_their_mean_size": 7.1}}}, {"quantity": "the largest rise on the whole way from the reactants to the products, any desorption included, in eV", "methods_and_checks": ["Plane-wave PAW DFT on slabs in VASP 6.6.1, with no zero-point terms. A learned potential proposed the structures, r²SCAN+rVV10 converged them, and any other method is a single point on those. This sort of step missed our check against measurements. Against 4 measured apparent activation energies, of silanes with silica's OH and of water with Al–CH₃, with zero-point terms added, r²SCAN+rVV10 was off by 0.27 eV on average (31% of their mean size), and too low in 2. On the same structures the error was 0.26 eV (30%) in HSE06-D3(BJ), 0.28 eV (33%) in rev-vdW-DF2, 0.48 eV (56%) in RPBE. Of 5 differences over 0.3 eV between those cases, r²SCAN+rVV10 had the right sign in 3, and was off by 0.45 eV (55%) on average. One reference was measured in supercritical CO₂, and one is our slope through two measured rates. No barrier of a metal precursor, or on a nitride, was checked. As a rough test of energies, one molecule's ligand exchanges in r²SCAN+rVV10 released this share of a whole cycle's measured heat, which includes the film's condensation: 72% for Al₂O₃. These checks, and any counts of repeated searches, are from calculations in our DFT code, another code. On our DFT code's structures for 81 cases, VASP's barriers and energies differed from that code's by a mean 0.016 eV in r²SCAN+rVV10 (1.4% of their mean size), by 0.009 eV or less in HSE06-D3(BJ) and RPBE (under 1%), and by 0.031 eV in rev-vdW-DF2 (3%). In the 38 quickest of 64 cases that were repeated whole, r²SCAN+rVV10's values differed by a median 0.013 eV (1%). But three of those searches ended with another path or site, and had values up to fourfold, or 1.5 eV, apart. RPBE has no dispersion term, so can put a state that dispersion binds, as it does a large adsorbed molecule, far too high. The methods' agreement is therefore also counted without it. A value “on a cluster” is a hybrid's on the slab, corrected to the named method on a cluster that is cut from it, and so isn't independent of that hybrid's."], "members": [{"member": "amorphous SiO₂ with 4.1 OH per nm²", "note": "Its own record lists a doubt. It lies at whichever site of one amorphous patch its own search chose, so a difference from another member can be that of their sites. Its saddle is very loose, or another motion's.", "r²SCAN+rVV10": 0.68, "CCSD(T) on a cluster": 0.87, "HSE06-D3(BJ)": 0.79, "rev-vdW-DF2": 0.72, "RPBE": 1.07, "ωB97M-V on a cluster": 0.78}, {"member": "α-cristobalite SiO₂(101) with 4.9 single silanols per nm²", "r²SCAN+rVV10": 0.82, "CCSD(T) on a cluster": 1.05, "HSE06-D3(BJ)": 0.91, "rev-vdW-DF2": 0.86, "RPBE": 1.09, "ωB97M-V on a cluster": 0.93}], "agreement": {"margin": 0.03, "all methods but CCSD(T) on a cluster and RPBE and ωB97M-V on a cluster": {"on_each_member's_sign": {"agree": 2, "disagree": 0}, "on_each_pair's_order": {"agree": 1, "disagree": 0}}, "all methods": {"on_each_member's_sign": {"agree": 2, "disagree": 0}, "on_each_pair's_order": {"agree": 0, "disagree": 0, "too_close_to_tell": 1}}, "HSE06-D3(BJ) against r²SCAN+rVV10": {"on_each_member's_sign": {"agree": 2, "disagree": 0}, "on_each_pair's_order": {"agree": 1, "disagree": 0}, "mean_difference": 0.1, "mean_absolute_difference_as_percent_of_the_mean_size": 13.3, "mean_absolute_difference_in_changes_between_members_as_percent_of_their_mean_size": 14.3}, "rev-vdW-DF2 against r²SCAN+rVV10": {"on_each_member's_sign": {"agree": 2, "disagree": 0}, "on_each_pair's_order": {"agree": 1, "disagree": 0}, "mean_difference": 0.04, "mean_absolute_difference_as_percent_of_the_mean_size": 5.3, "mean_absolute_difference_in_changes_between_members_as_percent_of_their_mean_size": 0.0}, "CCSD(T) on a cluster against r²SCAN+rVV10": {"on_each_member's_sign": {"agree": 2, "disagree": 0}, "on_each_pair's_order": {"agree": 1, "disagree": 0}, "mean_difference": 0.21, "mean_absolute_difference_as_percent_of_the_mean_size": 28.0, "mean_absolute_difference_in_changes_between_members_as_percent_of_their_mean_size": 28.6}, "RPBE against r²SCAN+rVV10": {"on_each_member's_sign": {"agree": 2, "disagree": 0}, "on_each_pair's_order": {"agree": 0, "disagree": 0, "too_close_to_tell": 1}, "mean_difference": 0.33, "mean_absolute_difference_as_percent_of_the_mean_size": 44.0, "mean_absolute_difference_in_changes_between_members_as_percent_of_their_mean_size": 85.7}, "ωB97M-V on a cluster against r²SCAN+rVV10": {"on_each_member's_sign": {"agree": 2, "disagree": 0}, "on_each_pair's_order": {"agree": 1, "disagree": 0}, "mean_difference": 0.105, "mean_absolute_difference_as_percent_of_the_mean_size": 14.0, "mean_absolute_difference_in_changes_between_members_as_percent_of_their_mean_size": 7.1}}}, {"quantity": "the saddle's energy from the gas, in eV", "methods_and_checks": ["Plane-wave PAW DFT on slabs in VASP 6.6.1, with no zero-point terms. A learned potential proposed the structures, r²SCAN+rVV10 converged them, and any other method is a single point on those. This sort of step missed our check against measurements. Against 4 measured apparent activation energies, of silanes with silica's OH and of water with Al–CH₃, with zero-point terms added, r²SCAN+rVV10 was off by 0.27 eV on average (31% of their mean size), and too low in 2. On the same structures the error was 0.26 eV (30%) in HSE06-D3(BJ), 0.28 eV (33%) in rev-vdW-DF2, 0.48 eV (56%) in RPBE. Of 5 differences over 0.3 eV between those cases, r²SCAN+rVV10 had the right sign in 3, and was off by 0.45 eV (55%) on average. One reference was measured in supercritical CO₂, and one is our slope through two measured rates. No barrier of a metal precursor, or on a nitride, was checked. As a rough test of energies, one molecule's ligand exchanges in r²SCAN+rVV10 released this share of a whole cycle's measured heat, which includes the film's condensation: 72% for Al₂O₃. These checks, and any counts of repeated searches, are from calculations in our DFT code, another code. On our DFT code's structures for 81 cases, VASP's barriers and energies differed from that code's by a mean 0.016 eV in r²SCAN+rVV10 (1.4% of their mean size), by 0.009 eV or less in HSE06-D3(BJ) and RPBE (under 1%), and by 0.031 eV in rev-vdW-DF2 (3%). In the 38 quickest of 64 cases that were repeated whole, r²SCAN+rVV10's values differed by a median 0.013 eV (1%). But three of those searches ended with another path or site, and had values up to fourfold, or 1.5 eV, apart. RPBE has no dispersion term, so can put a state that dispersion binds, as it does a large adsorbed molecule, far too high. The methods' agreement is therefore also counted without it. A value “on a cluster” is a hybrid's on the slab, corrected to the named method on a cluster that is cut from it, and so isn't independent of that hybrid's."], "members": [{"member": "amorphous SiO₂ with 4.1 OH per nm²", "note": "Its own record lists a doubt. It lies at whichever site of one amorphous patch its own search chose, so a difference from another member can be that of their sites. Its saddle is very loose, or another motion's.", "r²SCAN+rVV10": 0.13, "CCSD(T) on a cluster": 0.38, "HSE06-D3(BJ)": 0.27, "rev-vdW-DF2": 0.2, "RPBE": 0.77, "ωB97M-V on a cluster": 0.28}, {"member": "α-cristobalite SiO₂(101) with 4.9 single silanols per nm²", "r²SCAN+rVV10": 0.05, "CCSD(T) on a cluster": 0.34, "HSE06-D3(BJ)": 0.16, "rev-vdW-DF2": 0.15, "RPBE": 0.69, "ωB97M-V on a cluster": 0.21}], "agreement": {"margin": 0.03, "all methods but CCSD(T) on a cluster and RPBE and ωB97M-V on a cluster": {"on_each_member's_sign": {"agree": 2, "disagree": 0}, "on_each_pair's_order": {"agree": 1, "disagree": 0}}, "all methods": {"on_each_member's_sign": {"agree": 2, "disagree": 0}, "on_each_pair's_order": {"agree": 1, "disagree": 0}}, "HSE06-D3(BJ) against r²SCAN+rVV10": {"on_each_member's_sign": {"agree": 2, "disagree": 0}, "on_each_pair's_order": {"agree": 1, "disagree": 0}, "mean_difference": 0.125, "mean_absolute_difference_as_percent_of_the_mean_size": 138.9, "mean_absolute_difference_in_changes_between_members_as_percent_of_their_mean_size": 37.5}, "rev-vdW-DF2 against r²SCAN+rVV10": {"on_each_member's_sign": {"agree": 2, "disagree": 0}, "on_each_pair's_order": {"agree": 1, "disagree": 0}, "mean_difference": 0.085, "mean_absolute_difference_as_percent_of_the_mean_size": 94.4, "mean_absolute_difference_in_changes_between_members_as_percent_of_their_mean_size": 37.5}, "CCSD(T) on a cluster against r²SCAN+rVV10": {"on_each_member's_sign": {"agree": 2, "disagree": 0}, "on_each_pair's_order": {"agree": 1, "disagree": 0}, "mean_difference": 0.27, "mean_absolute_difference_as_percent_of_the_mean_size": 300.0, "mean_absolute_difference_in_changes_between_members_as_percent_of_their_mean_size": 50.0}, "RPBE against r²SCAN+rVV10": {"on_each_member's_sign": {"agree": 2, "disagree": 0}, "on_each_pair's_order": {"agree": 1, "disagree": 0}, "mean_difference": 0.64, "mean_absolute_difference_as_percent_of_the_mean_size": 711.1, "mean_absolute_difference_in_changes_between_members_as_percent_of_their_mean_size": 0.0}, "ωB97M-V on a cluster against r²SCAN+rVV10": {"on_each_member's_sign": {"agree": 2, "disagree": 0}, "on_each_pair's_order": {"agree": 1, "disagree": 0}, "mean_difference": 0.155, "mean_absolute_difference_as_percent_of_the_mean_size": 172.2, "mean_absolute_difference_in_changes_between_members_as_percent_of_their_mean_size": 12.5}}}, {"quantity": "the adsorption energy, in eV", "methods_and_checks": ["Plane-wave PAW DFT on slabs in VASP 6.6.1, with no zero-point terms. A learned potential proposed the structures, r²SCAN+rVV10 converged them, and any other method is a single point on those. This sort of step missed our check against measurements. Against 4 measured apparent activation energies, of silanes with silica's OH and of water with Al–CH₃, with zero-point terms added, r²SCAN+rVV10 was off by 0.27 eV on average (31% of their mean size), and too low in 2. On the same structures the error was 0.26 eV (30%) in HSE06-D3(BJ), 0.28 eV (33%) in rev-vdW-DF2, 0.48 eV (56%) in RPBE. Of 5 differences over 0.3 eV between those cases, r²SCAN+rVV10 had the right sign in 3, and was off by 0.45 eV (55%) on average. One reference was measured in supercritical CO₂, and one is our slope through two measured rates. No barrier of a metal precursor, or on a nitride, was checked. As a rough test of energies, one molecule's ligand exchanges in r²SCAN+rVV10 released this share of a whole cycle's measured heat, which includes the film's condensation: 72% for Al₂O₃. These checks, and any counts of repeated searches, are from calculations in our DFT code, another code. On our DFT code's structures for 81 cases, VASP's barriers and energies differed from that code's by a mean 0.016 eV in r²SCAN+rVV10 (1.4% of their mean size), by 0.009 eV or less in HSE06-D3(BJ) and RPBE (under 1%), and by 0.031 eV in rev-vdW-DF2 (3%). In the 38 quickest of 64 cases that were repeated whole, r²SCAN+rVV10's values differed by a median 0.013 eV (1%). But three of those searches ended with another path or site, and had values up to fourfold, or 1.5 eV, apart. RPBE has no dispersion term, so can put a state that dispersion binds, as it does a large adsorbed molecule, far too high. The methods' agreement is therefore also counted without it. A value “on a cluster” is a hybrid's on the slab, corrected to the named method on a cluster that is cut from it, and so isn't independent of that hybrid's."], "members": [{"member": "amorphous SiO₂ with 4.1 OH per nm²", "note": "Its own record lists a doubt. It lies at whichever site of one amorphous patch its own search chose, so a difference from another member can be that of their sites.", "r²SCAN+rVV10": -0.55, "CCSD(T) on a cluster": -0.49, "HSE06-D3(BJ)": -0.52, "rev-vdW-DF2": -0.52, "RPBE": -0.3, "ωB97M-V on a cluster": -0.5}, {"member": "α-cristobalite SiO₂(101) with 4.9 single silanols per nm²", "r²SCAN+rVV10": -0.76, "CCSD(T) on a cluster": -0.72, "HSE06-D3(BJ)": -0.75, "rev-vdW-DF2": -0.71, "RPBE": -0.39, "ωB97M-V on a cluster": -0.72}], "agreement": {"margin": 0.03, "all methods but CCSD(T) on a cluster and RPBE and ωB97M-V on a cluster": {"on_each_member's_sign": {"agree": 2, "disagree": 0}, "on_each_pair's_order": {"agree": 1, "disagree": 0}}, "all methods": {"on_each_member's_sign": {"agree": 2, "disagree": 0}, "on_each_pair's_order": {"agree": 1, "disagree": 0}}, "HSE06-D3(BJ) against r²SCAN+rVV10": {"on_each_member's_sign": {"agree": 2, "disagree": 0}, "on_each_pair's_order": {"agree": 1, "disagree": 0}, "mean_difference": 0.02, "mean_absolute_difference_as_percent_of_the_mean_size": 3.1, "mean_absolute_difference_in_changes_between_members_as_percent_of_their_mean_size": 9.5}, "rev-vdW-DF2 against r²SCAN+rVV10": {"on_each_member's_sign": {"agree": 2, "disagree": 0}, "on_each_pair's_order": {"agree": 1, "disagree": 0}, "mean_difference": 0.04, "mean_absolute_difference_as_percent_of_the_mean_size": 6.1, "mean_absolute_difference_in_changes_between_members_as_percent_of_their_mean_size": 9.5}, "CCSD(T) on a cluster against r²SCAN+rVV10": {"on_each_member's_sign": {"agree": 2, "disagree": 0}, "on_each_pair's_order": {"agree": 1, "disagree": 0}, "mean_difference": 0.05, "mean_absolute_difference_as_percent_of_the_mean_size": 7.6, "mean_absolute_difference_in_changes_between_members_as_percent_of_their_mean_size": 9.5}, "RPBE against r²SCAN+rVV10": {"on_each_member's_sign": {"agree": 2, "disagree": 0}, "on_each_pair's_order": {"agree": 1, "disagree": 0}, "mean_difference": 0.31, "mean_absolute_difference_as_percent_of_the_mean_size": 47.3, "mean_absolute_difference_in_changes_between_members_as_percent_of_their_mean_size": 57.1}, "ωB97M-V on a cluster against r²SCAN+rVV10": {"on_each_member's_sign": {"agree": 2, "disagree": 0}, "on_each_pair's_order": {"agree": 1, "disagree": 0}, "mean_difference": 0.045, "mean_absolute_difference_as_percent_of_the_mean_size": 6.9, "mean_absolute_difference_in_changes_between_members_as_percent_of_their_mean_size": 4.8}}}, {"quantity": "the reaction energy, in eV", "methods_and_checks": ["Plane-wave PAW DFT on slabs in VASP 6.6.1, with no zero-point terms. A learned potential proposed the structures, r²SCAN+rVV10 converged them, and any other method is a single point on those. This sort of step missed our check against measurements. Against 4 measured apparent activation energies, of silanes with silica's OH and of water with Al–CH₃, with zero-point terms added, r²SCAN+rVV10 was off by 0.27 eV on average (31% of their mean size), and too low in 2. On the same structures the error was 0.26 eV (30%) in HSE06-D3(BJ), 0.28 eV (33%) in rev-vdW-DF2, 0.48 eV (56%) in RPBE. Of 5 differences over 0.3 eV between those cases, r²SCAN+rVV10 had the right sign in 3, and was off by 0.45 eV (55%) on average. One reference was measured in supercritical CO₂, and one is our slope through two measured rates. No barrier of a metal precursor, or on a nitride, was checked. As a rough test of energies, one molecule's ligand exchanges in r²SCAN+rVV10 released this share of a whole cycle's measured heat, which includes the film's condensation: 72% for Al₂O₃. These checks, and any counts of repeated searches, are from calculations in our DFT code, another code. On our DFT code's structures for 81 cases, VASP's barriers and energies differed from that code's by a mean 0.016 eV in r²SCAN+rVV10 (1.4% of their mean size), by 0.009 eV or less in HSE06-D3(BJ) and RPBE (under 1%), and by 0.031 eV in rev-vdW-DF2 (3%). In the 38 quickest of 64 cases that were repeated whole, r²SCAN+rVV10's values differed by a median 0.013 eV (1%). But three of those searches ended with another path or site, and had values up to fourfold, or 1.5 eV, apart. RPBE has no dispersion term, so can put a state that dispersion binds, as it does a large adsorbed molecule, far too high. The methods' agreement is therefore also counted without it. A value “on a cluster” is a hybrid's on the slab, corrected to the named method on a cluster that is cut from it, and so isn't independent of that hybrid's."], "members": [{"member": "amorphous SiO₂ with 4.1 OH per nm²", "note": "Its own record lists a doubt. It lies at whichever site of one amorphous patch its own search chose, so a difference from another member can be that of their sites.", "r²SCAN+rVV10": -0.41, "CCSD(T) on a cluster": -0.29, "HSE06-D3(BJ)": -0.13, "rev-vdW-DF2": -0.27, "RPBE": -0.31, "ωB97M-V on a cluster": -0.28}, {"member": "α-cristobalite SiO₂(101) with 4.9 single silanols per nm²", "r²SCAN+rVV10": -0.59, "HSE06-D3(BJ)": -0.38, "rev-vdW-DF2": -0.44, "RPBE": -0.51}], "agreement": {"margin": 0.03, "all methods but CCSD(T) on a cluster and RPBE and ωB97M-V on a cluster": {"on_each_member's_sign": {"agree": 2, "disagree": 0}, "on_each_pair's_order": {"agree": 1, "disagree": 0}}, "all methods": {"on_each_member's_sign": {"agree": 2, "disagree": 0}, "on_each_pair's_order": {"agree": 1, "disagree": 0}}, "HSE06-D3(BJ) against r²SCAN+rVV10": {"on_each_member's_sign": {"agree": 2, "disagree": 0}, "on_each_pair's_order": {"agree": 1, "disagree": 0}, "mean_difference": 0.245, "mean_absolute_difference_as_percent_of_the_mean_size": 49.0, "mean_absolute_difference_in_changes_between_members_as_percent_of_their_mean_size": 38.9}, "rev-vdW-DF2 against r²SCAN+rVV10": {"on_each_member's_sign": {"agree": 2, "disagree": 0}, "on_each_pair's_order": {"agree": 1, "disagree": 0}, "mean_difference": 0.145, "mean_absolute_difference_as_percent_of_the_mean_size": 29.0, "mean_absolute_difference_in_changes_between_members_as_percent_of_their_mean_size": 5.6}, "RPBE against r²SCAN+rVV10": {"on_each_member's_sign": {"agree": 2, "disagree": 0}, "on_each_pair's_order": {"agree": 1, "disagree": 0}, "mean_difference": 0.09, "mean_absolute_difference_as_percent_of_the_mean_size": 18.0, "mean_absolute_difference_in_changes_between_members_as_percent_of_their_mean_size": 11.1}}}]}